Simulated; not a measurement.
{"material": "amorphous SiO₂/largely crystalline HfO₂ with an oxide layer of 50% Lu and 50% P", "family": "dipole layers between amorphous silica and largely crystalline hafnia", "design": {"dopant": "P", "codopant": "Lu", "share": 50}, "added_cations_1e14_per_cm2": {"Lu": 3.63, "P": 3.63}, "method": "Learned potentials made this structure. NEP89 quenched the two films, and PET-MAD relaxed them, and then, with every mass set to 25 u, melted the middle of the stack at 5000 K, held it at 3200 K for 4.5 ps, cooled it to 1400 K in 9 ps and then to 100 K, and relaxed it. r²SCAN at 500 eV (PAW, Γ point, dipole correction) then relaxed it for up to 12 steps, towards 0.12 eV/Å. Atoms tagged 0 stayed where the potentials put them, and those tagged 2 moved as one body. The undoped stacks' and crystalline oxides' values were calculated beforehand in the DFT code, with the same PAW files. A threshold shift is the vacuum step of a blank, which is the same stack with a layer of HfO₂, less this stack's. In trials with P alone, no chain of bonds joined the silica to the hafnia in 3 of 16 cells. The shift of such a cell is that of two separate faces with the oxide between them, and not of a bonded gate stack.", "check_against_measurements": "This method missed its check: for six elements, differences between mean shifts were 0.32 V off, where 0.25 was allowed and predicting no change gives 0.44. That supports a large change's direction, and not its size. The other quantities are unchecked. No measured shift was compared for Lu. No measured shift was compared for P.", "limits": "There is no silicon channel, gate metal or fixed charge, and the layer was put at the interface by hand. The potentials have no explicit long-range electrostatics. PET-MAD's energies favour large dipoles more than r²SCAN's do, so it probably exaggerates differences between layers. The slab's free faces can set its gap. The melt's height is fixed by an assumed volume for each oxide, which the added thickness mostly repeats.", "note": "This is one small glass. Its step scatters from glass to glass by 0.6 to 1.2 V, depending on the layer, so only the mean of many is a prediction. A state's shares are as the DFT code divides it among the atoms, and another division would give other shares.", "zero_of_the_shifts": "The blank only adds HfO₂ to HfO₂, which should shift nothing, yet its vacuum step lies 0.26 ± 0.05 V from that of the stack with no layer, for an unknown cause. So the zero of these shifts is unsure by about that much, and those from the blank were mostly more negative than the measured ones.", "threshold_shift_of_all_cells_V": {"mean": -0.295, "standard_error": 0.094, "cells": 126, "mean_from_the_stack_with_no_layer": -0.034}, "r2SCAN": {"vacuum_step_hafnia_less_silica_eV": -0.823, "slab_gap_eV": 3.866, "highest_filled_state_shares": {"O": 0.91, "Si": 0.02, "Hf": 0.0, "P": 0.0, "Lu": 0.06}, "lowest_empty_state_shares": {"O": 0.4, "Si": 0.0, "Hf": 0.59, "P": 0.0, "Lu": 0.0}, "threshold_shift_V": -0.145, "largest_force_left_eV_per_angstrom": 0.157, "dopants": {"Lu": {"effective_coordination_number": 4.79, "oxygen_bond_angstrom": 2.177, "share_of_its_oxygens_on_Si": 0.2, "share_of_its_oxygens_on_Hf": 0.55}, "P": {"effective_coordination_number": 3.92, "oxygen_bond_angstrom": 1.538, "share_of_its_oxygens_on_Si": 0.0, "share_of_its_oxygens_on_Hf": 0.69}}, "Si_O_Si_bridges": 46, "oxygens_on_one_Si": 4, "O_O_bonds": 0}, "structure_from_the_learned_potentials": {"cell_angstrom": [10.5, 10.5, 30.0], "elements": "O O O Si O O Si O O Si Si Si O O Si Si O Si O Si O Si Si Si O O Si O Si O O O Si Si O O Si O O Si O O Si O O O O O O O O O O Si O Si Si O O Si O O O O O O O O Si O O O O Hf Hf O O O O O O O O Hf Hf O O Hf O O O Hf O O O O Hf Hf O O O O Hf O Hf O O O Hf O Hf Hf O O O O O Hf Hf Hf O O O Hf Hf O O Hf O Hf O O O Hf O Hf O O O O Hf O Hf O P O O O O O O Lu O O Lu P O O P P Lu O O O O O Lu O", "tags": "011011110011110001000010000011011101011110111101000011001110011110001010212112212221211212111111112222111222212212111221122122111222221121122211111111111111111111111111", "positions_angstrom": [[9.99, 1.163, 5.472], [6.676, 1.175, 11.132], [3.944, 7.911, 13.094], [6.334, 0.602, 7.262], [10.449, 8.264, 9.396], [8.387, 5.45, 12.355], [8.533, 3.903, 11.83], [0.32, 9.315, 11.617], [8.33, 4.993, 7.965], [7.31, 4.896, 9.229], [0.025, 1.54, 9.292], [4.168, 8.384, 9.986], [8.261, 9.586, 10.669], [0.869, 2.498, 10.253], [10.016, 8.405, 7.853], [2.273, 7.023, 7.082], [2.165, 5.665, 6.184], [7.573, 6.68, 11.621], [5.89, 4.426, 8.548], [10.462, 2.546, 6.261], [2.137, 4.033, 8.254], [7.879, 7.685, 6.039], [3.78, 3.911, 11.844], [8.198, 4.75, 6.348], [9.816, 9.944, 7.352], [5.176, 10.099, 6.71], [4.969, 8.501, 6.932], [7.59, 0.715, 6.244], [6.342, 2.004, 12.507], [7.348, 6.336, 10.053], [8.616, 7.689, 7.477], [7.591, 3.014, 12.73], [0.994, 3.668, 11.326], [9.214, 9.346, 11.965], [2.608, 6.528, 8.607], [7.946, 3.874, 10.314], [9.007, 10.452, 6.027], [2.295, 3.371, 12.271], [3.702, 4.339, 10.269], [7.667, 0.456, 10.055], [3.788, 0.098, 13.232], [3.49, 7.952, 6.488], [4.553, 6.701, 12.246], [8.665, 7.764, 12.295], [8.986, 1.38, 9.797], [4.915, 2.82, 12.25], [8.546, 9.016, 5.275], [10.082, 3.621, 12.095], [6.987, 0.029, 8.627], [0.841, 7.789, 7.132], [8.214, 6.169, 5.505], [1.482, 3.083, 5.901], [4.183, 6.894, 10.668], [4.709, 9.372, 12.805], [6.249, 7.796, 6.194], [5.566, 3.624, 7.15], [2.489, 5.091, 9.43], [6.178, 6.77, 12.358], [0.881, 0.181, 9.38], [2.477, 4.132, 6.669], [10.492, 2.224, 7.844], [6.222, 1.337, 13.971], [4.919, 9.314, 11.101], [2.584, 8.87, 9.965], [4.076, 5.243, 12.72], [5.664, 2.043, 7.462], [4.088, 3.887, 6.521], [4.992, 8.235, 8.521], [1.02, 9.265, 10.134], [6.736, 4.058, 6.101], [1.26, 5.078, 10.518], [9.41, 3.754, 5.918], [3.523, 0.403, 22.711], [6.933, 0.361, 20.201], [2.111, 5.66, 23.196], [3.754, 7.302, 19.676], [2.19, 9.207, 21.025], [8.732, 2.162, 24.675], [8.733, 9.157, 24.677], [2.894, 4.202, 18.494], [0.996, 0.411, 22.91], [6.247, 3.912, 22.911], [0.674, 9.161, 24.722], [9.196, 6.6, 14.222], [10.027, 0.41, 24.303], [8.335, 1.22, 16.398], [2.35, 6.048, 15.611], [2.112, 9.16, 23.196], [4.921, 3.065, 19.631], [8.732, 5.662, 24.678], [6.46, 7.566, 18.997], [3.123, 0.349, 20.385], [7.163, 2.189, 21.082], [4.658, 8.601, 17.68], [0.306, 1.991, 18.423], [6.929, 8.919, 21.106], [7.266, 5.934, 17.085], [4.783, 3.835, 17.621], [8.775, 7.405, 22.718], [3.482, 9.158, 24.669], [8.775, 0.406, 22.72], [0.673, 2.161, 24.724], [3.254, 3.988, 20.502], [4.924, 5.251, 20.919], [5.345, 7.2, 20.808], [6.248, 0.413, 22.91], [3.522, 3.907, 22.713], [0.994, 3.91, 22.908], [4.775, 7.41, 24.297], [1.942, 0.904, 16.113], [7.363, 9.161, 23.203], [2.11, 2.161, 23.195], [9.287, 8.268, 15.211], [5.921, 2.16, 24.724], [5.171, 5.706, 16.962], [8.795, 9.985, 19.78], [10.313, 7.615, 20.431], [4.774, 0.409, 24.296], [10.027, 3.91, 24.302], [10.383, 7.814, 17.089], [2.47, 2.182, 20.963], [0.997, 7.41, 22.91], [6.248, 7.412, 22.912], [6.55, 4.035, 20.439], [4.775, 3.91, 24.297], [5.922, 5.66, 24.725], [7.722, 5.838, 15.185], [9.463, 0.679, 18.241], [4.993, 0.058, 20.269], [7.362, 2.161, 23.202], [3.48, 2.158, 24.666], [3.482, 5.662, 24.667], [0.675, 5.659, 24.722], [10.027, 7.409, 24.302], [10.236, 9.693, 17.331], [8.465, 7.782, 20.173], [3.524, 7.406, 22.711], [7.317, 6.028, 20.956], [1.388, 7.087, 18.297], [8.772, 3.909, 22.72], [7.362, 5.661, 23.204], [5.922, 9.162, 24.724], [1.743, 7.352, 20.264], [2.058, 5.545, 21.057], [1.078, 5.381, 15.142], [8.906, 10.292, 13.184], [10.368, 6.022, 15.969], [6.106, 2.442, 16.771], [8.833, 7.031, 18.159], [1.011, 3.893, 15.386], [6.123, 9.262, 13.586], [3.333, 7.032, 17.296], [4.201, 0.049, 16.305], [7.759, 1.959, 18.612], [7.617, 10.023, 14.766], [6.134, 8.647, 17.837], [8.246, 3.772, 16.804], [2.264, 8.904, 16.62], [2.781, 10.333, 16.85], [7.604, 2.436, 17.09], [1.68, 2.83, 17.071], [3.682, 3.051, 16.198], [6.868, 8.089, 16.611], [6.726, 4.617, 18.601], [2.732, 0.209, 18.389], [0.571, 5.781, 13.736], [4.203, 1.443, 14.782], [6.695, 10.003, 18.234]]}, "structure_after_r2SCAN": {"cell_angstrom": [10.5, 10.5, 30.0], "elements": "O O O Si O O Si O O Si Si Si O O Si Si O Si O Si O Si Si Si O O Si O Si O O O Si Si O O Si O O Si O O Si O O O O O O O O O O Si O Si Si O O Si O O O O O O O O Si O O O O Hf Hf O O O O O O O O Hf Hf O O Hf O O O Hf O O O O Hf Hf O O O O Hf O Hf O O O Hf O Hf Hf O O O O O Hf Hf Hf O O O Hf Hf O O Hf O Hf O O O Hf O Hf O O O O Hf O Hf O P O O O O O O Lu O O Lu P O O P P Lu O O O O O Lu O", "tags": "011011110011110001000010000011011101011110111101000011001110011110001010212112212221211212111111112222111222212212111221122122111222221121122211111111111111111111111111", "positions_angstrom": [[9.99, 1.163, 5.472], [6.659, 1.207, 11.09], [3.897, 7.973, 13.029], [6.334, 0.602, 7.262], [10.436, 8.249, 9.393], [8.311, 5.473, 12.279], [8.505, 3.918, 11.811], [0.309, 9.295, 11.612], [8.33, 4.993, 7.965], [7.31, 4.896, 9.229], [0.02, 1.553, 9.297], [4.134, 8.374, 9.948], [8.279, 9.614, 10.613], [0.881, 2.5, 10.254], [10.016, 8.405, 7.853], [2.273, 7.023, 7.082], [2.165, 5.665, 6.184], [7.514, 6.715, 11.542], [5.89, 4.426, 8.548], [10.462, 2.546, 6.261], [2.137, 4.033, 8.254], [7.879, 7.685, 6.039], [3.758, 3.938, 11.845], [8.198, 4.75, 6.348], [9.816, 9.944, 7.352], [5.176, 10.099, 6.71], [4.969, 8.501, 6.932], [7.59, 0.715, 6.244], [6.331, 2.02, 12.469], [7.315, 6.358, 9.985], [8.616, 7.689, 7.477], [7.563, 3.04, 12.722], [0.976, 3.679, 11.32], [9.2, 9.365, 11.926], [2.608, 6.528, 8.607], [7.92, 3.867, 10.301], [9.007, 10.452, 6.027], [2.274, 3.398, 12.276], [3.692, 4.342, 10.267], [7.67, 0.485, 10.036], [3.804, 0.186, 13.049], [3.49, 7.952, 6.488], [4.505, 6.732, 12.223], [8.601, 7.792, 12.208], [8.974, 1.428, 9.785], [4.9, 2.849, 12.249], [8.546, 9.016, 5.275], [10.049, 3.627, 12.059], [6.987, 0.029, 8.627], [0.841, 7.789, 7.132], [8.214, 6.169, 5.505], [1.482, 3.083, 5.901], [4.122, 6.895, 10.646], [4.686, 9.414, 12.693], [6.249, 7.796, 6.194], [5.566, 3.624, 7.15], [2.482, 5.094, 9.428], [6.129, 6.789, 12.29], [0.843, 0.176, 9.386], [2.477, 4.132, 6.669], [10.492, 2.224, 7.844], [6.213, 1.323, 13.908], [4.915, 9.316, 11.015], [2.56, 8.875, 9.926], [4.046, 5.272, 12.716], [5.664, 2.043, 7.462], [4.088, 3.887, 6.521], [4.992, 8.235, 8.521], [1.0, 9.258, 10.131], [6.736, 4.058, 6.101], [1.245, 5.084, 10.504], [9.41, 3.754, 5.918], [2.886, 0.547, 22.351], [6.308, 0.479, 19.838], [1.474, 5.804, 22.836], [3.25, 7.558, 19.31], [1.594, 9.373, 20.703], [8.095, 2.305, 24.315], [8.097, 9.301, 24.316], [2.441, 4.404, 18.126], [0.359, 0.554, 22.55], [5.61, 4.056, 22.551], [0.037, 9.305, 24.362], [8.995, 6.628, 14.096], [9.391, 0.554, 23.943], [8.014, 1.32, 16.196], [2.162, 5.899, 15.338], [1.475, 9.304, 22.836], [4.361, 3.164, 19.333], [8.096, 5.806, 24.318], [5.962, 7.692, 18.621], [2.519, 0.5, 20.065], [6.542, 2.298, 20.747], [4.279, 8.57, 17.015], [-0.122, 2.108, 18.32], [6.304, 9.028, 20.751], [6.857, 5.969, 16.848], [4.317, 3.896, 17.334], [8.138, 7.548, 22.358], [2.845, 9.302, 24.309], [8.139, 0.549, 22.36], [0.036, 2.305, 24.364], [2.679, 4.132, 20.146], [4.328, 5.412, 20.539], [4.83, 7.362, 20.44], [5.611, 0.556, 22.55], [2.885, 4.051, 22.352], [0.357, 4.054, 22.548], [4.138, 7.554, 23.937], [1.071, 0.851, 15.959], [6.726, 9.305, 22.843], [1.473, 2.305, 22.835], [9.083, 8.311, 15.055], [5.284, 2.304, 24.364], [4.77, 5.728, 16.645], [8.169, 10.086, 19.531], [9.826, 7.908, 19.978], [4.138, 0.553, 23.936], [9.391, 4.053, 23.942], [9.965, 7.864, 16.945], [1.871, 2.344, 20.615], [0.36, 7.553, 22.55], [5.612, 7.556, 22.552], [5.973, 4.16, 20.164], [4.138, 4.054, 23.937], [5.285, 5.804, 24.365], [7.464, 5.921, 14.998], [9.031, 0.799, 18.097], [4.379, 0.162, 19.948], [6.725, 2.305, 22.842], [2.843, 2.302, 24.306], [2.845, 5.805, 24.307], [0.038, 5.803, 24.362], [9.39, 7.553, 23.942], [9.663, 9.713, 17.272], [7.951, 7.911, 19.879], [2.887, 7.55, 22.351], [6.732, 6.155, 20.632], [0.957, 7.038, 18.052], [8.136, 4.052, 22.36], [6.726, 5.805, 22.844], [5.285, 9.306, 24.364], [1.247, 7.496, 19.955], [1.47, 5.673, 20.709], [0.823, 5.37, 14.908], [8.872, 10.336, 13.113], [10.182, 6.075, 15.784], [5.689, 2.467, 16.429], [8.361, 6.981, 17.948], [0.608, 3.888, 15.11], [6.096, 9.277, 13.452], [2.893, 7.026, 17.03], [3.417, 0.09, 15.949], [7.263, 2.027, 18.336], [7.557, 10.029, 14.681], [5.694, 8.741, 17.42], [7.797, 3.848, 16.557], [1.609, 8.861, 16.365], [2.046, 10.336, 16.552], [7.182, 2.499, 16.82], [1.209, 2.82, 16.813], [3.221, 2.943, 16.006], [6.645, 8.251, 16.328], [6.24, 4.642, 18.325], [2.12, 0.179, 18.1], [0.357, 5.837, 13.519], [4.166, 1.5, 14.644], [6.059, 10.145, 17.875]]}, "run_times": ["melt and quench of 2 cells with the learned potential PET-MAD, 64 runs (168 atoms): 2,691 to 5,800 s each on 4 vCPUs (AMD EPYC, Intel Xeon).", "r²SCAN relaxation, 128 runs (168 atoms): 142 to 1,393 s each on 16 vCPUs (AMD EPYC, Intel Xeon).", "HSE06 single point, 4 runs (168 atoms): 432 to 876 s each on 16 vCPUs (AMD EPYC, Intel Xeon)."]}